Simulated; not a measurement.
{"formula": "MgPdSn", "space_group": "P-62m", "property": "orbital make-up of the electronic states", "method": {"name": "r²SCAN, with Löwdin's projections of the states", "program": "our DFT code", "known_error": "In our tests on 61 crystals, our DFT code and VASP agreed within 0.05 eV on a centre and 1 point on a share nine times in ten, but another choice of orbitals often changes a share by 10 to 60% of itself, and typically moves a centre by 0.1 eV, or by 0.3 for an early metal's d and 0.7 for a metal's p."}, "notes": ["Our DFT code projects the states on free atoms' orbitals, made orthogonal by Löwdin's method, and our own script averages over energy, so counts and shares are approximate.", "A shell's centre is the mean energy of the middle 80% of its filled states, over all its element's atoms, and its marks are the means around their 10% and 90% points. Its count includes its share of the bonds, so a formally empty shell has one too.", "Energies are from the Fermi level, and states are counted down to −12 eV, or −17 for Sn 5s and Sn 5p. A shell may have gaps between its marks, so its centre is a mean and needn't be a level. Weight in a distant band can pull a mark far out, and the centre too.", "Densities of states are of both spins, and are converged to about 5%, except beside narrow peaks and in dips. Those at the Fermi level are averaged over about 0.1 eV, so beside a steep edge they take in its tail.", "The rest of the states lies in shells that aren't named, such as most elements' outer s, or in no orbital, as between the atoms. Most metals' empty p shells aren't projected on, so their neighbours' counts and shares take in part of that weight.", "These states are calculated without spin–orbit coupling, which would split Sn 5p."], "values": {"filled_shells": {"Pd 4d": {"electrons_per_atom": 9.5, "centre_eV": -3.44, "lower_mark_eV": -4.8, "upper_mark_eV": -2.1}, "Sn 5s": {"electrons_per_atom": 1.6, "centre_eV": -7.62, "lower_mark_eV": -9.8, "upper_mark_eV": -1.9}, "Sn 5p": {"electrons_per_atom": 3.2, "centre_eV": -3.31, "lower_mark_eV": -6.3, "upper_mark_eV": -0.6}}, "states_at_the_fermi_level_per_eV_per_atom": 0.28, "mean_states_per_eV_per_atom_in_ranges_from_the_fermi_level": {"−1.5 to 0 eV": 0.38, "−0.3 to 0 eV": 0.28, "0 to 0.3 eV": 0.25, "0 to 1.5 eV": 0.26}, "shares_at_the_fermi_level_percent": {"Sn 5p": 52, "Pd 4d": 17, "Sn 5s": 6, "the rest": 24}, "states_at_the_fermi_level_per_eV_per_atom_of_its_element": {"Pd 4d": 0.14, "Sn 5s": 0.053, "Sn 5p": 0.45}}, "structure": {"cell": {"a": 7.634, "c": 3.367}, "sites": [["Mg", "3f", 0.3814, 0, 0], ["Pd", "1a", 0, 0, 0], ["Pd", "2d", "1/3", "2/3", 0.5], ["Sn", "3g", 0.7137, 0, 0.5]], "relaxed_in": "r²SCAN", "starting_structure": "a calculated one from the Alexandria database"}, "ground_state": {"method": "r²SCAN", "program": "our DFT code", "energy_above_hull_meV_per_atom": 31, "magnetic_order": "none"}, "notes_on_the_results": {"notes": ["Within 1.5 eV of the Fermi level the density of states, per eV and atom and averaged over about 0.1 eV, is highest (0.51) at −1.35 eV. Within 1.5 eV of the Fermi level it is lowest (0.15) at +1.35 eV.", "The remaining notes are on the crystal's structure and ground state.", "The crystal lies 31 meV per atom above another structure of this formula, one from OQMD in space group F-43m."]}, "run_times": {"this_property": ["Our DFT code, r²SCAN single point with density of states (9 atoms, 396 k-points, 2,000-point k-mesh for the density of states): 47 s on 16 vCPUs (Intel Xeon)."]}}